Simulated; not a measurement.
{"formula": "Np3AmO8", "space_group": "R-3m", "property": "band gap", "method": {"name": "HSE06, without phonons or spin–orbit coupling", "program": "dft"}, "notes": ["HSE06 exaggerates a metal's splitting of the spins, and can make a half-metal of one that really has no such gap, or no moments.", "The calculation keeps the crystal's symmetry, so it could miss a gap that needs orbitals or charges to order, or atoms to pair.", "The remaining notes are on the crystal's structure and ground state.", "Nearly all the compounds of Am from which the hull is built are copies of like elements' compounds, so a missing competing phase is likelier than usual.", "A partly filled 5f shell has several states in r²SCAN, and a calculation can end in one that is up to 0.1 eV per atom above the lowest, with another gap and another ranking of the magnetic orders. In our tests against measurement, r²SCAN bound trivalent americium too weakly, by about 0.8 eV for each Am atom, and tetravalent by 0.4. So it can make americium divalent where it really isn't.", "The ground state's moments on neptunium and americium are the spins alone, without the orbital moments that spin–orbit coupling brings. The real moments on neptunium and americium, and their order, may be quite different, or they may vanish.", "r²SCAN can give a metal moments that are too large, or that the real one lacks, and can choose the wrong order."], "caution": "Some of these results are doubtful; see the notes after them.", "values": {"band_gap_eV": 0.0, "gap_of_one_spin_eV": 5.24}, "structure": {"cell": {"a": 3.842, "c": 37.211}, "sites": [["Np", "3a", 0, 0, 0], ["Np", "6c", 0, 0, 0.2496], ["Am", "3b", 0, 0, 0.5], ["O", "6c", 0, 0, 0.0619], ["O", "6c", 0, 0, 0.1894], ["O", "6c", 0, 0, 0.3125], ["O", "6c", 0, 0, 0.4353]], "relaxed_in": "r²SCAN", "starting_structure": "a guess, made by putting other elements into another crystal's structure, with its cell estimated from like compounds, by learned potentials and a fit to DFT's volumes"}, "ground_state": {"method": "r²SCAN", "program": "dft", "energy_above_hull_meV_per_atom": 6, "band_gap_eV": 0.0, "band_gap_with_spin_orbit_eV": 0.0, "magnetic_order": "ferromagnetic"}, "notes_on_the_results": {"notes": ["It is a half-metal in HSE06: the minority spin has a gap of 5.24 eV, with the Fermi level about 2.0 eV above the gap's lower edge.", "HSE06's state is the lower of two that were found with the d or f orbitals filled differently, by 5 meV per atom.", "In r²SCAN it is a half-metal too.", "The remaining notes are on the crystal's structure and ground state.", "The crystal lies 6 meV per atom above another structure of this formula, one built by analogy in space group Cmmm.", "The ground state's Fermi level lies about 0.4 eV below a gap of about 0.3 eV, with 1 hole between them for every 12 atoms. r²SCAN puts the filled 5f levels of neptunium and americium too high and the empty ones too low, which can close a gap, and then makes its magnetic order unreliable. Such salts are usually insulators, so the real crystal may well have a gap."], "on_the_method": {"known_error": "In our tests HSE06 and r²SCAN disagreed on which magnets are half-metals, as on Co₂MnSi and Co₂FeSi, and we have no test of one spin's gap against measurement."}}, "run_times": {"this_property": ["HSE06 single point with band energies, 2 runs (12 atoms, 98 k-points, bands at 5 k-points, spin-polarised): 9.4 to 21 min each on 16 vCPUs (Intel Xeon).", "PBEsol+U single point, 3 runs (12 atoms, 16 k-points, spin-polarised): 13 to 22 s each on 4 vCPUs (Intel Xeon), summing to 54 s.", "PBEsol+U search for the lowest filling of the orbitals (12 atoms, 16 k-points, spin-polarised, light settings): 4.8 min on 4 vCPUs (Intel Xeon).", "HSE06 single point with band energies, with its SCF unconverged, 4 runs (12 atoms, 98 k-points, bands at 5 k-points, spin-polarised): 2.0 to 5.2 min each on 16 vCPUs (Intel Xeon), summing to 15 min.", "Together these used 13 vCPU-hours."]}}